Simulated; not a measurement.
{"title": "H₂O breaking the Si–Si dimer bond of (*Si)₂(*SiH)Si(OH), with a second H₂O as the proton's relay, on Si(100)-(2×1), with one H on each dimer atom", "sort": "cleavage of a dimer bond", "process": "chemical etching, by neutral molecules or atoms in a vacuum, with no ions, light or solvent", "equation": "(*Si)₂(*SiH)Si(OH) + H₂O(g) + H₂O(g) → (*Si)₂Si(OH)₂ + *SiH₂ + H₂O(g)", "notation": "A star marks an atom that is bound to the rest of the solid, a dot a dangling bond, and (g) one molecule or atom in the gas.", "surface": "Si(100)-(2×1), with one H on each dimer atom. On the reacting Si atom, OH took the place of H.", "molecules": ["H₂O, water"], "series": [{"series": "A molecule breaks one of a surface atom's bonds (the etchant: H₂O; the surface: Si(100)-(2×1), with one H on each dimer atom; the site: 1; the bond: to *SiH (a dimer bond); the atom's end groups: (OH); the atom's bonds to the solid: 3)", "what_changes": "the proton's relay", "here": "H₂O"}, {"series": "A molecule breaks one of a surface atom's bonds (the etchant: H₂O; the proton's relay: H₂O; the surface: Si(100)-(2×1), with one H on each dimer atom; the site: 1; the atom's end groups: (OH); the atom's bonds to the solid: 3; the kind of bond: one to the solid)", "what_changes": "the bond", "here": "to *SiH (a dimer bond)"}, {"series": "A molecule breaks one of a surface atom's bonds (the etchant: H₂O; the proton's relay: H₂O; the surface: Si(100)-(2×1), with one H on each dimer atom; the site: 1; the bond: to *SiH (a dimer bond); the atom's bonds to the solid: 3)", "what_changes": "the atom's end groups", "here": "(OH)"}, {"series": "A molecule breaks one of a surface atom's bonds (the etchant: H₂O; the proton's relay: H₂O; the atom's end groups: (OH); the atom's bonds to the solid: 3; the kind of bond: one to the solid)", "what_changes": "the surface and its site, and where an atom has unlike bonds the one that breaks", "here": "Si(100)-(2×1), with one H on each dimer atom; site 1; (*Si)₂(*SiH)Si(OH); bond to *SiH (a dimer bond)"}, {"series": "A molecule breaks one of a surface atom's bonds (the etchant: H₂O; the proton's relay: H₂O; the surface: Si(100)-(2×1), with one H on each dimer atom; the site: 1; the atom's end groups at first: (OH); the kind of bond: one to the solid; the earlier steps' gas: H₂O)", "what_changes": "the number of earlier steps on that atom, and where an atom has unlike bonds the one that breaks", "here": "0, (*Si)₂(*SiH)Si(OH), bond to *SiH (a dimer bond)"}], "method": {"slab": "The slab was cut from the bulk crystal, with 7 atomic layers and an H-capped back. The lowest 2 layers and their H are held. For this record DFT relaxed all but the 32 held atoms of the slab's 81 (Si₅₆H₂₄O), in a periodic cell of 10.87 by 10.87 Å at 90° (1.18 nm²) that is 25 Å high.", "dft": "Plane-wave PAW DFT, with a cutoff of 540 eV (around which the plane waves fade out), a 2×2 mesh of k-points shifted from Γ by 0.5 and 0.5 of a step, Gaussian smearing of 0.01 eV and a dipole correction. Each gas is one molecule in a box, at the same cutoff. Structures were converged on r²SCAN+rVV10's own forces, to 0.03 eV/Å unless a doubt says otherwise, by our optimiser, in which a learned potential only chooses the next point. Each energy is then a single point with a search for lower electronic states, magnetic ones included. The values in HSE06-D3(BJ), rev-vdW-DF2, RPBE and ωB97M-V are such single points on r²SCAN+rVV10's structures, and not those methods' own minima or saddles. RPBE has no dispersion term, so can put a state that dispersion binds, as it does a large adsorbed molecule, far too high.", "search": "Paths were searched with the potential PET-MAD (PET-MAD-S 1.6, learned from r²SCAN without spin), with D3(BJ) added. From 1 choice of reacting atoms it relaxed 179 poses with the bonds half made, tried to climb from 26 of them to saddles, and drove the bonds from 16 other starts, and found 10 paths, repeats included. 4 of the lowest paths were then tried in DFT. The record gives one that runs downhill from the gas if there is one, and otherwise the lowest, preferring those without side reactions. Each saddle has a negative curvature in DFT, and was followed down on both sides. A lower path, or another reaction altogether, may exist. Any barrier between the gas and the path's start wasn't searched for in DFT. Beside those counts, a second search from 40 new starts, with another learned potential, offered DFT two further paths. The lowest product was also sought by a second search, from new starts. Adsorbed forms were then sought again, by 236 relaxations on PET-MAD, this time also keeping those in which a proton passes to a base. DFT relaxed 1 of the new forms.", "clusters": "A value “on a cluster” is the slab's in ωB97M-V, plus the named method's less ωB97M-V's on H18O3Si9, which is cut from each structure around the reacting atoms, with H on its 12 cut bonds. A gas is its own cluster. Those runs are the DFT code's, all-electron and scalar-relativistic, with the functionals in x2c-TZVPPall with added diffuse functions, and with no counterpoise correction. CCSD(T) is on restricted Hartree–Fock orbitals, with a frozen core and frozen natural orbitals, in x2c-TZVPPall, and MP2 adds the step to x2c-QZVPPall with diffuse functions, without extrapolating. Whatever the cluster leaves out, such as most of a molecule's binding by dispersion, stays the hybrid's. As a test of the cut, the change from r²SCAN+rVV10 to ωB97M-V in the barrier differs by 0.01 eV between cluster and slab, or 1% of that value.", "zero_point_terms": "They are harmonic, from the vibrations of 15 atoms at and around the reacting bonds, with all the others held.", "warnings": "The optimiser's points go through the program's interface for dynamics, which can warn of a trajectory's energy whenever the search jumps to an unrelated structure. A real change of electronic state at a given structure shows against its single point, and is then listed as a doubt."}, "known_errors": ["Where 17 saddles from the same search were set against experiments, mostly for small molecules on silicon and metals, r²SCAN+rVV10's energy from the gas was off by 0.38 eV on average (70% of their mean size), and too low in 16. Against seven measured activation energies of eliminations from silanes, halodisilanes and germanes in the gas, r²SCAN+rVV10 with zero-point terms was off by 0.18 eV on average (8%), and missed our mark on the changes between like reactions (0.28 eV off, or about 100% of their mean size). On those molecules ωB97M-V (7%) and CCSD(T) (5%) met our marks. The highest step of one atom's removal didn't predict the measured activation energies of eight whole etches of Si and SiO₂, and missed our mark. Three of those, all by halogens or their atoms, had a stage for which no path to a stable product was found, and the other five were off by 0.8 eV on average (about 80%).", "In a random 44 steps with a whole barrier, a harder search from another seed moved that by a mean 0.04 eV (3%), and lowered no highest saddle by over 0.05 eV, but in two it found only a barrier 0.3 or 0.5 eV (5 or 48%) higher. Of eight with a partial or stray path, it lowered one by 1.05 eV (75% of those barriers' mean). Of 11 with no barrier, it gave a saddle in one. ", "Energies are electronic ones, extrapolated to no smearing, with no zero-point, thermal or entropy terms and no spin–orbit coupling. They hold for this slab and coverage, and the slab's size wasn't varied for this case.", "A lower adsorbed form may still lie nearby. "], "doubts": ["This is the flat monohydride, whereas a wafer that was last cleaned in HF is rougher and richer in H."], "reacting_bonds": {"mechanism_searched": "The reacting Si atom gains OH, and the Si atom from which it parts gains H. The proton goes by way of a second H₂O, which takes it and gives up one of its own.", "site_and_mechanism": "by a relay", "bonds_to_form": ["Si49–O82", "O85–H83", "Si52–H86"], "bonds_to_break": ["O82–H83", "O85–H86", "Si49–Si52"]}, "outcome": "One saddle was found on the path.", "values": [{"quantity": "barrier", "definition": "The energy of the saddle less that of the adsorbed complex. The path itself starts 0.26 eV above the latter, and no barrier between those two was calculated.", "eV": {"r²SCAN+rVV10": 1.27, "CCSD(T) on a cluster": 1.46, "HSE06-D3(BJ)": 1.29, "rev-vdW-DF2": 1.26, "RPBE": 1.72, "ωB97M-V": 1.35}, "agreement": "The slab's 4 methods with dispersion span 0.09 eV, or 7% of r²SCAN+rVV10's value.", "zero_point_term_to_add_eV": {"r²SCAN+rVV10": -0.08}}, {"quantity": "saddle's energy from the gas", "definition": "The energy of the saddle less that of the reactants apart. It's negative where the saddle lies below the gas's level.", "eV": {"r²SCAN+rVV10": 0.36, "CCSD(T) on a cluster": 0.66, "HSE06-D3(BJ)": 0.45, "rev-vdW-DF2": 0.43, "RPBE": 1.37, "ωB97M-V": 0.52}, "agreement": "The slab's 4 methods with dispersion agree on the sign, and span 0.16 eV, or 44% of r²SCAN+rVV10's value. RPBE, without dispersion, has the same sign as r²SCAN+rVV10.", "zero_point_term_to_add_eV": {"r²SCAN+rVV10": 0.11}}, {"quantity": "reverse barrier", "definition": "The energy of the saddle less that of the path's end.", "eV": {"r²SCAN+rVV10": 1.73, "CCSD(T) on a cluster": 2.0, "HSE06-D3(BJ)": 1.65, "rev-vdW-DF2": 1.63, "RPBE": 1.71, "ωB97M-V": 1.93}, "agreement": "The slab's 4 methods with dispersion span 0.30 eV, or 17% of r²SCAN+rVV10's value.", "zero_point_term_to_add_eV": {"r²SCAN+rVV10": 0.02}}, {"quantity": "adsorption energy", "definition": "The energy of the adsorbed complex less that of the reactants apart. It's negative where the gas binds, before it reacts. Only places near the reacting sites were searched.", "eV": {"r²SCAN+rVV10": -0.91, "CCSD(T) on a cluster": -0.8, "HSE06-D3(BJ)": -0.84, "RPBE": -0.36}, "zero_point_term_to_add_eV": {"r²SCAN+rVV10": 0.2}}, {"quantity": "reaction energy", "definition": "The energy of the products apart less that of the reactants apart. It's negative where the step releases energy. The surface after was relaxed from this path's end, and may not be in its lowest form.", "eV": {"r²SCAN+rVV10": -1.1, "CCSD(T) on a cluster": -1.09, "HSE06-D3(BJ)": -0.95, "rev-vdW-DF2": -0.97, "RPBE": -0.38, "ωB97M-V": -1.16}, "agreement": "The slab's 4 methods with dispersion agree on the sign, and span 0.21 eV, or 19% of r²SCAN+rVV10's value. RPBE, without dispersion, has the same sign as r²SCAN+rVV10.", "zero_point_term_to_add_eV": {"r²SCAN+rVV10": 0.01}}, {"quantity": "reaction energy before anything leaves", "definition": "The energy of the path's end less that of the reactants apart.", "eV": {"r²SCAN+rVV10": -1.37, "CCSD(T) on a cluster": -1.34, "HSE06-D3(BJ)": -1.2, "rev-vdW-DF2": -1.2, "RPBE": -0.35, "ωB97M-V": -1.41}, "agreement": "The slab's 4 methods with dispersion agree on the sign, and span 0.21 eV, or 15% of r²SCAN+rVV10's value. RPBE, without dispersion, has the same sign as r²SCAN+rVV10.", "zero_point_term_to_add_eV": {"r²SCAN+rVV10": 0.09}}, {"quantity": "desorption energy of what leaves", "definition": "The energy of the products apart less that of the path's end. It includes the surface's relaxation afterwards, and no barrier to it was searched for.", "eV": {"r²SCAN+rVV10": 0.27, "CCSD(T) on a cluster": 0.25, "HSE06-D3(BJ)": 0.25, "rev-vdW-DF2": 0.23, "RPBE": -0.03, "ωB97M-V": 0.25}, "agreement": "The slab's 4 methods with dispersion agree on the sign, and span 0.04 eV, or 15% of r²SCAN+rVV10's value.", "zero_point_term_to_add_eV": {"r²SCAN+rVV10": -0.08}}], "rate_constants": {"about": "log₁₀ of rates in s⁻¹ over one saddle at one site, by harmonic transition-state theory. Each takes its method's energies, and r²SCAN+rVV10's quantum vibrations of the atoms that the zero-point terms cover, with those under 50 cm⁻¹ raised to that. The spread is that of the methods with dispersion. It isn't the whole error, since tunnelling, other paths, anharmonic motion and the other atoms' entropy are left out. None is given where a barrier is too low for the theory, or from a molecule that the method binds by under 3kT. They haven't been checked against measurements, and aren't rates of growth or etching.", "tables": [{"of": "From the adsorbed complex over the saddle. The molecule can desorb instead, so this doesn't rank gases by how readily they react.", "rates": [{"celsius": 25, "log10_per_second": {"r²SCAN+rVV10": -8.5, "CCSD(T) on a cluster": -11.9, "HSE06-D3(BJ)": -9.0, "rev-vdW-DF2": -8.4, "RPBE": -16.2, "ωB97M-V": -9.9}, "spread_in_decades": 3.5}, {"celsius": 250, "log10_per_second": {"r²SCAN+rVV10": -0.1, "CCSD(T) on a cluster": -2.0, "HSE06-D3(BJ)": -0.4, "rev-vdW-DF2": -0.1, "RPBE": -4.5, "ωB97M-V": -0.9}, "spread_in_decades": 1.9}, {"celsius": 600, "log10_per_second": {"r²SCAN+rVV10": 4.3, "CCSD(T) on a cluster": 3.2, "HSE06-D3(BJ)": 4.2, "rev-vdW-DF2": 4.3, "RPBE": null, "ωB97M-V": 3.8}, "spread_in_decades": 1.1}]}, {"of": "Backwards from the path's end over the saddle. The molecule can desorb instead, so this doesn't rank gases by how readily they react.", "rates": [{"celsius": 25, "log10_per_second": {"r²SCAN+rVV10": -17.9, "CCSD(T) on a cluster": -22.5, "HSE06-D3(BJ)": -16.6, "rev-vdW-DF2": -16.3, "RPBE": null, "ωB97M-V": -21.4}, "spread_in_decades": 6.2}, {"celsius": 250, "log10_per_second": {"r²SCAN+rVV10": -5.4, "CCSD(T) on a cluster": -8.0, "HSE06-D3(BJ)": -4.7, "rev-vdW-DF2": -4.5, "RPBE": null, "ωB97M-V": -7.4}, "spread_in_decades": 3.5}]}]}, "notes": ["A separate search over sites and conformers found no product of this equation alone that lies more than 0.05 eV below this path's."], "states": {"about": "All of these are r²SCAN+rVV10's, unless a key names another method. An atom's number is its place in the cell, and a bonded neighbour is any atom within about 1.3 times the sum of the covalent radii, which at a saddle can be a mere contact. Energies count from the surface before the step, with any arriving gas far away. An imaginary wavenumber is from DFT's curvature along a direction that the optimiser's model gave, so its size is a lower limit. Stiff vibrations are the harmonic ones above 1300 cm⁻¹, of the atoms around the reacting bonds alone. Bader's charges are left out where their basins were doubtful, and on a slab with covalent bonds between like atoms, where their signs can mislead. Löwdin's are on another scale, and are too positive by the electrons that their orbitals miss, as their mean shows. A slab's gap and edges are those of the whole thin slab at its k-points, surface states and underside included, so they aren't the material's own. Those points omit Γ, so they can overstate even the slab's gap, and serve only to compare states. Where a molecule has no bound empty level, its LUMO is a state of its box. The dipole is the whole cell's, and is positive where its positive end is on top.", "in_order": [{"state": "the surface before the step", "is": "a minimum", "lengths_Å": {"Si49–Si52": 2.42}, "stiff_vibrations_per_cm": [2146, 3842], "bonded_neighbours_Å": {"Si49": "O80 1.66, Si41 2.35, Si48 2.36, Si52 2.42", "Si52": "H75 1.50, Si43 2.35, Si44 2.35, Si49 2.42"}, "loewdin_charges_e": {"Si49": 0.63, "Si52": 0.1, "mean of all atoms": 0.04}, "gap_eV": {"r²SCAN+rVV10": 1.65, "HSE06-D3(BJ)": 2.09}, "band_edges_from_the_vacuum_eV": {"r²SCAN+rVV10": {"highest_filled": -5.12, "lowest_empty": -3.47}, "HSE06-D3(BJ)": {"highest_filled": -5.38, "lowest_empty": -3.29}}, "dipole_e_Å": 0.11}, {"state": "the first arriving gas", "is": "a molecule of H₂O", "lengths_Å": {"O82–H83": 0.96}, "stiff_vibrations_per_cm": [1642, 3811, 3913], "bonded_neighbours_Å": {"O82": "H83 0.96, H84 0.96", "H83": "O82 0.96"}, "loewdin_charges_e": {"O82": -0.73, "H83": 0.43, "mean of all atoms": 0.04}, "homo_lumo_gap_eV": {"r²SCAN+rVV10": 7.22, "HSE06-D3(BJ)": 7.97}}, {"state": "the second arriving gas", "is": "a molecule of H₂O", "lengths_Å": {"O85–H86": 0.96}, "stiff_vibrations_per_cm": [1642, 3811, 3913], "bonded_neighbours_Å": {"O85": "H86 0.96, H87 0.96", "H86": "O85 0.96"}, "loewdin_charges_e": {"O85": -0.73, "H86": 0.43, "mean of all atoms": 0.04}, "homo_lumo_gap_eV": {"r²SCAN+rVV10": 7.22, "HSE06-D3(BJ)": 7.97}}, {"state": "the adsorbed complex", "is": "a minimum off the path, the lowest that was found with the gas whole, which may lie at another site", "energy_eV": -0.91, "lengths_Å": {"O85–H83": 1.86, "O82–H83": 0.98, "O85–H86": 0.96, "O82–H81": 1.74, "H87–O80": 2.05}, "stiff_vibrations_per_cm": [1635, 1653, 2156, 3325, 3522, 3658, 3839, 3867], "bonded_neighbours_Å": {"O80": "H81 0.99, Si49 1.66", "H81": "O80 0.99", "O82": "H84 0.96, H83 0.98", "H83": "O82 0.98", "O85": "H86 0.96, H87 0.97", "H86": "O85 0.96", "H87": "O85 0.97"}, "loewdin_charges_e": {"O80": -0.75, "H81": 0.4, "O82": -0.71, "H83": 0.41, "O85": -0.7, "H86": 0.42, "H87": 0.41, "mean of all atoms": 0.04}, "gap_eV": {"r²SCAN+rVV10": 1.65, "HSE06-D3(BJ)": 2.08}, "dipole_e_Å": 0.19}, {"state": "the path's start", "is": "a minimum", "energy_eV": -0.65, "lengths_Å": {"Si49–O82": 3.29, "O85–H83": 1.94, "Si52–H86": 3.61, "O82–H83": 0.97, "O85–H86": 0.96, "Si49–Si52": 2.42}}, {"state": "the saddle", "is": "a saddle", "energy_eV": 0.36, "lengths_Å": {"Si49–O82": 1.78, "O85–H83": 1.34, "Si52–H86": 2.28, "O82–H83": 1.1, "O85–H86": 1.0, "Si49–Si52": 3.61}, "angles_deg": {"H83–O82–Si49": 129, "Si52–Si49–O82": 70, "O82–H83–O85": 173, "H86–O85–H83": 92, "O85–H86–Si52": 152, "Si49–Si52–H86": 76}, "imaginary_wavenumber_per_cm": 166, "bonded_neighbours_Å": {"Si49": "O80 1.67, O82 1.78, Si41 2.35, Si48 2.35", "Si52": "H75 1.52, Si43 2.33, Si44 2.34", "O82": "H84 0.97, H83 1.10, Si49 1.78", "H83": "O82 1.10", "O85": "H87 0.97, H86 1.00", "H86": "O85 1.00"}, "loewdin_charges_e": {"Si49": 0.97, "Si52": -0.28, "O82": -0.62, "H83": 0.4, "O85": -0.61, "H86": 0.37, "mean of all atoms": 0.04}, "gap_eV": {"r²SCAN+rVV10": 1.48, "HSE06-D3(BJ)": 1.89}, "dipole_e_Å": 0.36}, {"state": "the path's end", "is": "a minimum", "energy_eV": -1.37, "lengths_Å": {"Si49–O82": 1.66, "O85–H83": 0.97, "Si52–H86": 1.48, "O82–H83": 1.84, "O85–H86": 2.9, "Si49–Si52": 4.25}, "stiff_vibrations_per_cm": [1643, 2147, 2231, 3639, 3759, 3797, 3866], "bonded_neighbours_Å": {"Si49": "O80 1.64, O82 1.66, Si48 2.35, Si41 2.36", "Si52": "H86 1.48, H75 1.50, Si44 2.35, Si43 2.35", "O82": "H84 0.96, Si49 1.66", "H83": "O85 0.97", "O85": "H87 0.96, H83 0.97", "H86": "Si52 1.48"}, "loewdin_charges_e": {"Si49": 1.1, "Si52": 0.3, "O82": -0.73, "H83": 0.39, "O85": -0.73, "H86": -0.05, "mean of all atoms": 0.04}, "gap_eV": {"r²SCAN+rVV10": 1.69, "HSE06-D3(BJ)": 2.13}, "dipole_e_Å": 0.01}, {"state": "the surface after the step", "is": "a minimum", "lengths_Å": {"Si49–O82": 1.65, "Si52–H86": 1.48, "Si49–Si52": 4.22}, "stiff_vibrations_per_cm": [2139, 2223, 3774, 3829], "bonded_neighbours_Å": {"Si49": "O80 1.64, O82 1.65, Si41 2.35, Si48 2.36", "Si52": "H86 1.48, H75 1.50, Si44 2.35, Si43 2.35", "O82": "H84 0.96, Si49 1.65", "H86": "Si52 1.48"}, "loewdin_charges_e": {"Si49": 1.13, "Si52": 0.31, "O82": -0.75, "H86": -0.06, "mean of all atoms": 0.04}, "gap_eV": {"r²SCAN+rVV10": 1.69, "HSE06-D3(BJ)": 2.13}, "band_edges_from_the_vacuum_eV": {"r²SCAN+rVV10": {"highest_filled": -5.15, "lowest_empty": -3.46}, "HSE06-D3(BJ)": {"highest_filled": -5.4, "lowest_empty": -3.28}}, "dipole_e_Å": 0.08}, {"state": "the leaving gas", "is": "a molecule of H₂O", "lengths_Å": {"O85–H83": 0.96}, "stiff_vibrations_per_cm": [1642, 3810, 3914], "bonded_neighbours_Å": {"H83": "O85 0.96", "O85": "H83 0.96, H87 0.96"}, "loewdin_charges_e": {"H83": 0.43, "O85": -0.73, "mean of all atoms": 0.04}, "homo_lumo_gap_eV": {"r²SCAN+rVV10": 7.22, "HSE06-D3(BJ)": 7.97}}]}, "structures": {"about": "Positions in Å of the reacting groups and the atoms that hold them, with the vacuum along +z. The minima and saddles are r²SCAN+rVV10's. The slab is periodic in its plane, so two bonded atoms may be printed a cell apart.", "the path's start": "Si41 4.16 6.72 13.76; Si43 4.00 1.43 13.70; Si44 6.73 4.15 13.76; Si48 1.43 4.00 13.70; Si49 3.21 4.91 14.95; Si52 4.92 3.20 14.94; H75 5.23 2.74 16.32; O80 2.78 5.34 16.51; O82 5.54 5.45 17.22; H83 6.00 4.69 17.61; H84 4.60 5.35 17.43; O85 7.41 3.39 17.96; H86 7.23 2.51 17.62; H87 8.07 3.75 17.35", "the saddle": "Si41 4.15 6.74 13.74; Si43 4.06 1.43 13.75; Si44 6.71 4.06 13.73; Si48 1.42 3.97 13.75; Si49 2.64 5.51 15.04; Si52 5.19 2.95 15.12; H75 6.13 2.03 15.87; O80 1.49 6.54 15.66; O82 3.15 5.22 16.72; H83 4.17 5.14 17.12; H84 2.58 5.75 17.29; O85 5.37 4.89 17.65; H86 5.51 4.10 17.06; H87 6.04 5.53 17.36", "the path's end": "Si41 4.13 6.76 13.77; Si43 4.04 1.40 13.75; Si44 6.77 4.13 13.78; Si48 1.36 4.04 13.71; Si49 2.67 5.44 15.06; Si52 5.70 2.46 15.04; H75 6.74 1.40 15.12; O80 1.77 6.32 16.13; O82 3.61 4.50 16.06; H83 4.97 5.12 17.13; H84 3.13 3.88 16.61; O85 5.76 5.38 17.63; H86 5.36 2.76 16.45; H87 5.49 6.14 18.14"}, "run_times": ["relaxations with the learned potential PET-MAD and D3(BJ) (81 atoms): 64 s on 8 vCPUs (AMD EPYC).", "r²SCAN+rVV10 relaxation, with the learned potential PET-MAD choosing the steps, 16 runs (81 to 87 atoms): 30 to 111 s each on 16 vCPUs (AMD EPYC, Intel Xeon, Intel Xeon 6975P-C, Intel Xeon Platinum 8488C).", "r²SCAN+rVV10 single point, with a search for lower electronic states, 19 runs (81 to 87 atoms): 47 to 216 s each on 16 vCPUs (AMD EPYC, Intel Xeon).", "search for the step's paths with the learned potential PET-MAD and D3(BJ) (87 atoms): 3,507 s on 16 vCPUs (AMD EPYC).", "starts for a second search with the learned potential PET-MAD and D3(BJ) (87 atoms): 186 s on 8 vCPUs (Intel Xeon).", "searches for saddles and their ends with a learned potential, and not DFT (87 atoms): 141 s on one shared H100.", "single points on a second search's paths with the learned potential PET-MAD and D3(BJ) (87 atoms): 70 s on 4 vCPUs (Intel Xeon).", "r²SCAN+rVV10 relaxation of a molecule in the DFT code, with the learned potential PET-MAD choosing the steps, 2 runs (3 atoms): 9 to 16 s each on 8 vCPUs (AMD EPYC).", "r²SCAN+rVV10 single point of a molecule in the DFT code, with a search for lower electronic states, 2 runs (3 atoms): 13 to 17 s each on 8 vCPUs (AMD EPYC).", "r²SCAN+rVV10 search for saddles and their ends in the DFT code, with the learned potential PET-MAD choosing the steps (87 atoms): 972 s on 16 vCPUs (Intel Xeon).", "search for the lowest product with the learned potential PET-MAD and D3(BJ), 2 runs (84 to 87 atoms): 176 to 223 s each on 16 vCPUs (AMD EPYC).", "first guesses at the step's saddles with the learned potential PET-MAD and D3(BJ) (84 atoms): 257 s on 16 vCPUs (AMD EPYC).", "relaxations with a learned potential, and not DFT (84 atoms): 44 s on one shared H100.", "checks of the proposed structures with the learned potential PET-MAD and D3(BJ) (84 atoms): 21 s on 8 vCPUs (AMD EPYC).", "rev-vdW-DF2 single point of a molecule in the DFT code, with a search for lower electronic states, 2 runs (3 atoms): 9 to 14 s each on 8 vCPUs (AMD EPYC).", "RPBE single point of a molecule in the DFT code, with a search for lower electronic states, 2 runs (3 atoms): 6 to 16 s each on 8 vCPUs (AMD EPYC, Intel Xeon).", "HSE06-D3(BJ) single point of a molecule in the DFT code, with a search for lower electronic states, 2 runs (3 atoms): 11 to 27 s each on 8 vCPUs (AMD EPYC, Intel Xeon).", "ωB97M-V single point of a molecule in the DFT code, with a search for lower electronic states, 2 runs (3 atoms): 30 to 99 s each on 8 vCPUs (AMD EPYC, Intel Xeon).", "rev-vdW-DF2 single point, with a search for lower electronic states (81 atoms): 137 s on 16 vCPUs (Intel Xeon).", "RPBE single point, with a search for lower electronic states (81 atoms): 28 s on 16 vCPUs (AMD EPYC).", "HSE06-D3(BJ) single point, with a search for lower electronic states (81 atoms): 189 s on 16 vCPUs (AMD EPYC).", "ωB97M-V single point, with a search for lower electronic states (81 atoms): 7,419 s on 16 vCPUs (Intel Xeon).", "rev-vdW-DF2 single points on 4 structures in the DFT code, with a search for lower electronic states (87 atoms): 622 s on 16 vCPUs (Intel Xeon).", "RPBE single points on 4 structures in the DFT code, with a search for lower electronic states (87 atoms): 89 s on 16 vCPUs (AMD EPYC).", "HSE06-D3(BJ) single points on 4 structures in the DFT code, with a search for lower electronic states (87 atoms): 961 s on 16 vCPUs (AMD EPYC).", "ωB97M-V single points on 4 structures in the DFT code, with a search for lower electronic states (87 atoms): 3,444 s on 16 vCPUs (AMD EPYC).", "r²SCAN+rVV10 force constants by finite differences in the DFT code, 5 runs (81 to 87 atoms): 362 to 1,009 s each on 16 vCPUs (AMD EPYC, Intel Xeon).", "r²SCAN+rVV10 force constants by finite differences in the DFT code, 2 runs (3 atoms): 32 to 102 s each on 8 vCPUs (AMD EPYC, Intel Xeon).", "search for adsorbed complexes with the learned potential PET-MAD and D3(BJ), 2 runs (87 atoms): 515 to 662 s each on 16 vCPUs (AMD EPYC).", "single points of a molecule or a capped cluster in HSE06-D3(BJ), ωB97M-V, r²SCAN+rVV10, in a triple-zeta basis, in the DFT code, 7 runs (3 to 30 atoms): 2 to 97 s each on 8 vCPUs (AMD EPYC, AMD EPYC 9755, Intel Xeon).", "CCSD(T) of a molecule or a capped cluster in a triple-zeta basis, with MP2 in a quadruple-zeta one, in the DFT code, 5 runs (24 to 30 atoms): 284 to 1,336 s each on 32 vCPUs (AMD EPYC 9755, Intel Xeon).", "CCSD(T) of a molecule or a capped cluster in a triple-zeta basis, with MP2 in a quadruple-zeta one, in the DFT code, 2 runs (3 atoms): 3 to 10 s each on 8 vCPUs (AMD EPYC, Intel Xeon)."]}